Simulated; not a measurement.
{"formula": "CsAlPo2", "space_group": "C2/c", "property": "effective masses", "method": {"name": "r²SCAN+rVV10 without spin–orbit coupling or phonons, as the bare bands' conductivity masses, averaged over each edge's carriers at 300 K", "program": "The DFT code and BoltzTraP2 26.3.1", "known_error": "Without spin–orbit coupling, masses in compounds of Tl, Pb, Bi, Po or At can be far off, and in our tests on two lead chalcogenides were about four times the measured ones or more."}, "notes": ["A carrier's mass is the harmonic mean over directions.", "The distance to the next band is the least at one k-point, among the states within 0.1 eV of the edge.", "Spin–orbit coupling on its heavy atoms can change the masses markedly.", "Coordinates of k are in the reciprocal axes of the conventional cell.", "The remaining notes are on the crystal's structure and ground state.", "Nearly all the compounds of Po from which the hull is built are copies of like elements' compounds, so a missing competing phase is likelier than usual.", "Without spin–orbit coupling, the gap in r²SCAN+rVV10 of a compound of Pb, Bi or Po can be far wider than the real one, as it is in PbTe and Bi₂Te₃.", "With spin–orbit coupling a gap in r²SCAN+rVV10 is usually too narrow, so it needn't be nearer the real one than the gap without."], "caution": "Some of these results are doubtful; see the notes after them.", "structure": {"cell": {"a": 8.193, "b": 13.46, "c": 6.733, "beta": 115}, "sites": [["Cs", "4e", 0, 0.1308, 0.25], ["Al", "4e", 0, 0.5021, 0.25], ["Po", "8f", 0.1944, 0.3823, 0.1042]], "relaxed_in": "r²SCAN+rVV10", "starting_structure": "a guess, made by putting other elements into another crystal's structure, with its cell estimated from like compounds, by learned potentials and a fit to DFT's volumes"}, "values": {"electron_mass_mₑ": 0.64, "electron_masses_by_direction_mₑ": {"at 8° from the normal to the ab plane": 0.43, "at 8° from a": 0.61, "along b": 1.4}, "electron_density_of_states_mass_mₑ": 1.3, "effective_density_of_conduction_states_at_300_K_per_cm3": 3.7e+19, "conduction_bottom_at": "near k = (0.66, 0.06, −0.39)", "distance_to_the_next_conduction_band_eV": 0.41, "hole_mass_mₑ": 0.72, "hole_masses_by_direction_mₑ": {"at 4° from a": 0.47, "at 4° from the normal to the ab plane": 0.82, "along b": 1.2}, "hole_density_of_states_mass_mₑ": 1.1, "effective_density_of_valence_states_at_300_K_per_cm3": 2.9e+19, "valence_top_at": "near k = (0, 0.4, 0)", "distance_to_the_next_valence_band_eV": 0.17}, "ground_state": {"method": "r²SCAN+rVV10", "program": "dft", "energy_above_hull_meV_per_atom": 0, "magnetic_order": "none"}, "notes_on_the_results": {"notes": ["HSE06 puts the conduction bottom at Γ, so the electrons' masses may differ from these.", "With spin–orbit coupling the valence top is at Γ, so the holes' masses may differ from these."]}, "run_times": {"this_property": ["r²SCAN+rVV10 single point with band energies, 6 runs (8 atoms, 36 k-points): from 8 s (bands at 48 k-points) to 66 s (bands at 267 k-points) on 16 vCPUs, summing to 3.4 min.", "r²SCAN+rVV10 single point with band energies (8 atoms, 36 k-points, bands at 2 k-points): 38 s on 4 vCPUs (Intel Xeon).", "BoltzTraP2, band interpolation and Boltzmann transport (8 atoms, 5 bands, 812 irreducible k-points): 22 s on 4 vCPUs (AMD EPYC).", "Together these used 58 vCPU-minutes."]}}